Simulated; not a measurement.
{"formula": "Sr2AgZn4Al3", "space_group": "P-4m2", "property": "relaxed structure and formation energy", "method": {"name": "r²SCAN", "program": "dft", "known_error": "On alloys and other crystals with few anions or none in our tests, it missed measured formation enthalpies by 0.05 eV per atom and volumes by 1.5% on average. Its competing phases and elements may have used any of our builds. Put on one zero, their energies agreed within 0.13 meV per atom in nine of ten, but about one magnetic run in fifty ended in another state."}, "notes": ["A learned potential took the relaxation's first steps, and DFT finished it. No distortion of lower symmetry was looked for, except any that an order of spins or orbitals brings, so the crystal may be unstable against one.", "The hull is built from a list of measured and predicted phases of these elements, in the same method. Most of those were relaxed by a learned potential and then loosely by DFT, which in a few left the potential's cell as it was.", "In our tests the cohesive energies of 22 transition metals missed by 0.4 eV per atom on average, and a compound carries its elements' errors in proportion.", "The states at the Fermi level are averaged over about 0.1 eV.", "A label such as Zn1 counts that element's sites, in the structure's order.", "The formation energy is relative to fcc Sr (ferromagnetic in r²SCAN, unlike the real metal; the moments lower that metal by about 8 meV per Sr atom), fcc Ag, hcp Zn and fcc Al.", "Our list of phases has no other structure of this formula, so none was compared."], "values": {"formation_energy_eV_per_atom": -0.253, "energy_above_hull_meV_per_atom": 58, "cohesive_energy_eV_per_atom": 2.57, "band_gap_eV": 0.0, "states_at_fermi_level_per_eV_per_atom": 0.44, "unenhanced_sommerfeld_coefficient_mJ_per_K2_per_mol_of_atoms": 1.04, "density_g_per_cm3": 4.94, "volume_Å3_per_atom": 21.03, "magnetic_order": "none", "dimensions_of_bonding": 3, "is_polar": false, "nearest_neighbours_Å": {"Zn–Al": 2.57, "Ag–Zn": 2.62, "Sr–Al": 3.39}, "neighbours": {"Sr": "6 Al (4 at 3.39 and 2 at 3.48 Å), 8 Zn (4 at 3.40 and 4 at 3.45 Å) and 2 Ag at 3.48 Å", "Ag": "4 Zn at 2.62 Å, 4 Al at 3.14 Å and 4 Sr at 3.48 Å [distorted cuboctahedron]", "Zn1 and Zn2": "4 Al at 2.61 Å, 4 Zn at 3.14 Å and 4 Sr at 3.45 Å [distorted cuboctahedron]", "Zn3": "3 Al (1 at 2.57 and 2 at 2.62 Å), 2 Ag at 2.62 Å and 4 Sr at 3.40 Å", "Al1": "4 Zn at 2.62 Å, 4 Ag at 3.14 Å and 4 Sr at 3.48 Å [distorted cuboctahedron]", "Al2": "5 Zn (1 at 2.57 and 4 at 2.61 Å) and 4 Sr at 3.39 Å"}, "lowest_mixture_of_other_formulas": [{"formula": "SrZn2Al2", "space_group": "I4/mmm", "share_of_atoms": 0.671, "formation_energy_eV_per_atom": -0.329, "structure_is_by_analogy": true}, {"formula": "SrZn5", "space_group": "Pnma", "share_of_atoms": 0.158, "formation_energy_eV_per_atom": -0.26, "structure_is_from": "the Materials Project"}, {"formula": "Sr2Ag6Al3", "space_group": "R-3c", "share_of_atoms": 0.116, "formation_energy_eV_per_atom": -0.286, "structure_is_by_analogy": true}, {"formula": "SrAg2", "space_group": "Imma", "share_of_atoms": 0.055, "formation_energy_eV_per_atom": -0.287, "structure_is_from": "the Materials Project"}], "energy_above_that_mixture_meV_per_atom": 58}, "structure": {"cell": {"a": 4.447, "c": 10.634}, "sites": [["Sr", "2g", 0, 0.5, 0.2522], ["Ag", "1a", 0, 0, 0], ["Zn", "1c", 0.5, 0.5, 0.5], ["Zn", "1d", 0, 0, 0.5], ["Zn", "2g", 0, 0.5, 0.8697], ["Al", "1b", 0.5, 0.5, 0], ["Al", "2g", 0, 0.5, 0.6278]], "relaxed_in": "r²SCAN", "before_relaxation": {"source": "a calculated one from the Alexandria database", "space_group": "P-4m2", "cell": {"a": 4.499, "c": 10.637}, "sites": [["Sr", "2g", 0, 0.5, 0.2535], ["Ag", "1a", 0, 0, 0], ["Zn", "1c", 0.5, 0.5, 0.5], ["Zn", "1d", 0, 0, 0.5], ["Zn", "2g", 0, 0.5, 0.8685], ["Al", "1b", 0.5, 0.5, 0], ["Al", "2g", 0, 0.5, 0.6275]]}}, "notes_on_the_results": {"notes": ["No lower state came from starting with parallel spins."]}, "run_times": {"relaxation_and_ground_state": ["The learned potential PET-MAD, first guess at the structure, which DFT may not use (10 atoms): 15 s on 4 vCPUs (AMD EPYC).", "r²SCAN single point, 5 runs (10 atoms): from 10 s (144 k-points, light settings) to 24 s (432 k-points) on 4 vCPUs (AMD EPYC), summing to 82 s.", "r²SCAN relaxation, 2 runs (10 atoms): 12 s (196 k-points, 6 steps) and 17 s (432 k-points, 5 steps) on 16 vCPUs.", "r²SCAN single point with band energies (10 atoms, 256 k-points, bands at 121 k-points): 17 s on 16 vCPUs (AMD EPYC).", "Together these used 19 vCPU-minutes."]}}